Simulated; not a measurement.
{"title": "the first reaction of Cl₂ near the Si–H end group's bond of (*Si)₂(*SiH)SiH, on Si(100)-(2×1), with one H on each dimer atom", "sort": "an etchant's first reaction at a bond", "process": "chemical etching, by neutral molecules or atoms in a vacuum, with no ions, light or solvent", "equation": "the surface + Cl₂(g) → Cl (on its neighbour H73) + Cl (on its neighbour Si41), with the surface's Si37–Si41 and Si49–H73 (the named bond) parted, which frees HCl, with the surface's Si37–Si49 formed", "notation": "A star marks an atom that is bound to the rest of the solid, a dot a dangling bond, and (g) one molecule or atom in the gas.", "surface": "Si(100)-(2×1), with one H on each dimer atom.", "molecules": ["Cl₂, chlorine"], "method": {"slab": "The slab was cut from the bulk crystal, with 7 atomic layers and an H-capped back. The lowest 2 layers and their H are held. For this record DFT relaxed all but the 32 held atoms of the slab's 80 (Si₅₆H₂₄), in a periodic cell of 10.87 by 10.87 Å at 90° (1.18 nm²) that is 27.5 Å high.", "dft": "Plane-wave PAW DFT, with a cutoff of 510 eV (around which the plane waves fade out), a 2×2 mesh of k-points shifted from Γ by 0.5 and 0.5 of a step, Gaussian smearing of 0.01 eV and a dipole correction. Each gas is one molecule in a box, at the same cutoff. Structures were converged on r²SCAN+rVV10's own forces, to 0.03 eV/Å unless a doubt says otherwise, by our optimiser, in which a learned potential only chooses the next point. Each energy is then a single point with a search for lower electronic states, magnetic ones included. The values in HSE06-D3(BJ), rev-vdW-DF2, RPBE and ωB97M-V are such single points on r²SCAN+rVV10's structures, and not those methods' own minima or saddles. RPBE has no dispersion term, so can put a state that dispersion binds, as it does a large adsorbed molecule, far too high.", "search": "Paths were searched with the potential PET-MAD (PET-MAD-S 1.6, learned from r²SCAN without spin), with D3(BJ) added. From 3 choices of reacting atoms it relaxed 112 poses with the bonds half made, tried to climb from 17 of them to saddles, and drove the bonds from 10 other starts, and found 10 paths, repeats included. The choices were of these sorts: end on; side on. 3 of the lowest paths were then tried in DFT. Each saddle has a negative curvature in DFT, and was followed down on both sides. A lower path, or another reaction altogether, may exist. Any barrier between the gas and the path's start wasn't searched for in DFT. Beside those counts, a second search from 40 new starts, with another learned potential, offered DFT no further path. Paths that begin after some other reaction were refused. ", "zero_point_terms": "They are harmonic, from the vibrations of 15 atoms at and around the reacting bonds, with all the others held.", "warnings": "The optimiser's points go through the program's interface for dynamics, which can warn of a trajectory's energy whenever the search jumps to an unrelated structure. A real change of electronic state at a given structure shows against its single point, and is then listed as a doubt."}, "known_errors": ["Where 17 saddles from the same search were set against experiments, mostly for small molecules on silicon and metals, r²SCAN+rVV10's energy from the gas was off by 0.38 eV on average (70% of their mean size), and too low in 16. Against seven measured activation energies of eliminations from silanes, halodisilanes and germanes in the gas, r²SCAN+rVV10 with zero-point terms was off by 0.18 eV on average (8%), and missed our mark on the changes between like reactions (0.28 eV off, or about 100% of their mean size). On those molecules ωB97M-V (7%) and CCSD(T) (5%) met our marks. The highest step of one atom's removal didn't predict the measured activation energies of eight whole etches of Si and SiO₂, and missed our mark. Three of those, all by halogens or their atoms, had a stage for which no path to a stable product was found, and the other five were off by 0.8 eV on average (about 80%).", "In a random 44 steps with a whole barrier, a harder search from another seed moved that by a mean 0.04 eV (3%), and lowered no highest saddle by over 0.05 eV, but in two it found only a barrier 0.3 or 0.5 eV (5 or 48%) higher. Of eight with a partial or stray path, it lowered one by 1.05 eV (75% of those barriers' mean). Of 11 with no barrier, it gave a saddle in one. ", "Energies are electronic ones, extrapolated to no smearing, with no zero-point, thermal or entropy terms and no spin–orbit coupling. They hold for this slab and coverage, and the slab's size wasn't varied for this case.", "Only this bond was searched, so the etchant may react more easily at another. "], "doubts": ["This is the flat monohydride, whereas a wafer that was last cleaned in HF is rougher and richer in H."], "reacting_bonds": {"mechanism_searched": "A search for the cleavage of just this bond found no path from the whole etchant and surface. So this one asked only for one Cl–Cl bond's parting beside it, and the equation tells what followed.", "bonds_to_break": ["Cl81–Cl82"], "other_pairs_that_may_bond_or_part": ["Si37–Si41", "Si37–Si49", "Si41–Cl82", "Si49–H73", "Si49–Cl81", "H73–Cl81"]}, "outcome": "One saddle was found on the path. ", "values": [{"quantity": "barrier", "definition": "The energy of the saddle less that of the path's start.", "eV": {"r²SCAN+rVV10": 0.3, "HSE06-D3(BJ)": 0.45, "rev-vdW-DF2": 0.27, "RPBE": 0.41, "ωB97M-V": 0.77}, "agreement": "The slab's 4 methods with dispersion span 0.50 eV, or 167% of r²SCAN+rVV10's value.", "zero_point_term_to_add_eV": {"r²SCAN+rVV10": -0.04}}, {"quantity": "saddle's energy from the gas", "definition": "The energy of the saddle less that of the reactants apart. It's negative where the saddle lies below the gas's level.", "eV": {"r²SCAN+rVV10": 0.04, "HSE06-D3(BJ)": 0.17, "rev-vdW-DF2": -0.02, "RPBE": 0.52, "ωB97M-V": 0.59}, "agreement": "The slab's 4 methods with dispersion lie on both sides of zero, and span 0.61 eV. RPBE, without dispersion, has the same sign as r²SCAN+rVV10.", "zero_point_term_to_add_eV": {"r²SCAN+rVV10": -0.04}}, {"quantity": "reverse barrier", "definition": "The energy of the saddle less that of the path's end.", "eV": {"r²SCAN+rVV10": 1.63, "HSE06-D3(BJ)": 1.79, "rev-vdW-DF2": 1.47, "RPBE": 1.45, "ωB97M-V": 2.21}, "agreement": "The slab's 4 methods with dispersion span 0.74 eV, or 45% of r²SCAN+rVV10's value.", "zero_point_term_to_add_eV": {"r²SCAN+rVV10": -0.03}}, {"quantity": "largest rise", "definition": "Each method's own largest rise from one state to a later one, between the reactants and the products, among the states that it calculated. In r²SCAN+rVV10 it's from the path's start to the saddle.", "eV": {"r²SCAN+rVV10": 0.3, "HSE06-D3(BJ)": 0.45, "rev-vdW-DF2": 0.27, "RPBE": 0.52, "ωB97M-V": 0.77}, "agreement": "The slab's 4 methods with dispersion span 0.50 eV, or 167% of r²SCAN+rVV10's value.", "zero_point_term_to_add_eV": {"r²SCAN+rVV10": -0.04}}, {"quantity": "adsorption energy", "definition": "The energy of the path's start less that of the reactants apart. It's negative where the gas binds, before it reacts. Only places near the reacting sites were searched.", "eV": {"r²SCAN+rVV10": -0.26, "HSE06-D3(BJ)": -0.29, "rev-vdW-DF2": -0.29, "RPBE": 0.1, "ωB97M-V": -0.18}, "agreement": "The slab's 4 methods with dispersion agree on the sign, and span 0.11 eV, or 42% of r²SCAN+rVV10's value. RPBE, without dispersion, has the opposite sign to r²SCAN+rVV10.", "zero_point_term_to_add_eV": {"r²SCAN+rVV10": 0.01}}, {"quantity": "reaction energy", "definition": "The energy of the path's end less that of the reactants apart. It's negative where the step releases energy. The product is the minimum in which this path ends, and may not be the lowest.", "eV": {"r²SCAN+rVV10": -1.59, "HSE06-D3(BJ)": -1.63, "rev-vdW-DF2": -1.48, "RPBE": -0.93, "ωB97M-V": -1.62}, "agreement": "The slab's 4 methods with dispersion agree on the sign, and span 0.15 eV, or 9% of r²SCAN+rVV10's value. RPBE, without dispersion, has the same sign as r²SCAN+rVV10.", "zero_point_term_to_add_eV": {"r²SCAN+rVV10": -0.01}}], "rate_constants": {"about": "log₁₀ of rates in s⁻¹ over one saddle at one site, by harmonic transition-state theory. Each takes its method's energies, and r²SCAN+rVV10's quantum vibrations of the atoms that the zero-point terms cover, with those under 50 cm⁻¹ raised to that. The spread is that of the methods with dispersion. It isn't the whole error, since tunnelling, other paths, anharmonic motion and the other atoms' entropy are left out. None is given where a barrier is too low for the theory, or from a molecule that the method binds by under 3kT. They haven't been checked against measurements, and aren't rates of growth or etching.", "tables": [{"of": "From the gas over the saddle. It's for a free site and an ideal gas at 1 Torr, and holds while adsorbed molecules mostly desorb again. None is given where they would mostly fill the site.", "rates": [{"celsius": 25, "log10_per_second": {"r²SCAN+rVV10": 2.1, "HSE06-D3(BJ)": 0.0, "rev-vdW-DF2": 3.1, "RPBE": -6.0, "ωB97M-V": -7.2}, "spread_in_decades": 10.3}, {"celsius": 250, "log10_per_second": {"r²SCAN+rVV10": 2.5, "HSE06-D3(BJ)": 1.2, "rev-vdW-DF2": 3.0, "RPBE": -2.1, "ωB97M-V": -2.9}, "spread_in_decades": 5.9}, {"celsius": 600, "log10_per_second": {"r²SCAN+rVV10": 2.8, "HSE06-D3(BJ)": 2.1, "rev-vdW-DF2": 3.1, "RPBE": 0.0, "ωB97M-V": -0.4}, "spread_in_decades": 3.5}]}, {"of": "From the path's start over the saddle. The molecule can desorb instead, so this doesn't rank gases by how readily they react.", "rates": [{"celsius": 25, "log10_per_second": {"r²SCAN+rVV10": 7.8, "HSE06-D3(BJ)": 5.3, "rev-vdW-DF2": 8.4, "RPBE": null, "ωB97M-V": -0.1}, "spread_in_decades": 8.5}, {"celsius": 250, "log10_per_second": {"r²SCAN+rVV10": 9.8, "HSE06-D3(BJ)": 8.3, "rev-vdW-DF2": 10.1, "RPBE": null, "ωB97M-V": 5.3}, "spread_in_decades": 4.8}, {"celsius": 600, "log10_per_second": {"r²SCAN+rVV10": 10.9, "HSE06-D3(BJ)": 10.0, "rev-vdW-DF2": 11.0, "RPBE": null, "ωB97M-V": null}}]}, {"of": "Backwards from the path's end over the saddle.", "rates": [{"celsius": 25, "log10_per_second": {"r²SCAN+rVV10": -15.5, "HSE06-D3(BJ)": -18.2, "rev-vdW-DF2": -12.6, "RPBE": -12.4, "ωB97M-V": -25.3}, "spread_in_decades": 12.7}, {"celsius": 250, "log10_per_second": {"r²SCAN+rVV10": -4.0, "HSE06-D3(BJ)": -5.6, "rev-vdW-DF2": -2.4, "RPBE": -2.3, "ωB97M-V": -9.6}, "spread_in_decades": 7.2}, {"celsius": 600, "log10_per_second": {"r²SCAN+rVV10": 2.0, "HSE06-D3(BJ)": 1.1, "rev-vdW-DF2": 3.0, "RPBE": 3.1, "ωB97M-V": -1.3}, "spread_in_decades": 4.3}]}]}, "states": {"about": "All of these are r²SCAN+rVV10's, unless a key names another method. An atom's number is its place in the cell, and a bonded neighbour is any atom within about 1.3 times the sum of the covalent radii, which at a saddle can be a mere contact. Energies count from the surface before the step, with any arriving gas far away. An imaginary wavenumber is from DFT's curvature along a direction that the optimiser's model gave, so its size is a lower limit. Stiff vibrations are the harmonic ones above 1300 cm⁻¹, of the atoms around the reacting bonds alone. Bader's charges are left out where their basins were doubtful, and on a slab with covalent bonds between like atoms, where their signs can mislead. Löwdin's are on another scale, and are too positive by the electrons that their orbitals miss, as their mean shows. A slab's gap and edges are those of the whole thin slab at its k-points, surface states and underside included, so they aren't the material's own. Those points omit Γ, so they can overstate even the slab's gap, and serve only to compare states. Where a molecule has no bound empty level, its LUMO is a state of its box. The dipole is the whole cell's, and is positive where its positive end is on top.", "in_order": [{"state": "the surface before the step", "is": "a minimum", "lengths_Å": {"Si37–Si41": 2.35, "Si37–Si49": 3.54, "Si49–H73": 1.49}, "stiff_vibrations_per_cm": [2155, 2160, 2163], "bonded_neighbours_Å": {"Si37": "Si29 2.33, Si28 2.33, Si44 2.35, Si41 2.35", "Si41": "Si37 2.35, Si49 2.36, Si50 2.36, Si34 2.38", "Si49": "H73 1.49, Si41 2.36, Si48 2.36, Si52 2.41", "H73": "Si49 1.49"}, "loewdin_charges_e": {"Si37": 0.03, "Si41": 0.02, "Si49": 0.15, "H73": -0.04, "mean of all atoms": 0.04}, "gap_eV": {"r²SCAN+rVV10": 1.69, "HSE06-D3(BJ)": 2.12}, "band_edges_from_the_vacuum_eV": {"r²SCAN+rVV10": {"highest_filled": -5.24, "lowest_empty": -3.56}, "HSE06-D3(BJ)": {"highest_filled": -5.49, "lowest_empty": -3.37}}, "dipole_e_Å": 0.04}, {"state": "the arriving gas", "is": "a molecule of Cl₂", "lengths_Å": {"Cl81–Cl82": 1.99}, "bonded_neighbours_Å": {"Cl81": "Cl82 1.99", "Cl82": "Cl81 1.99"}, "loewdin_charges_e": {"Cl81": 0.05, "Cl82": 0.05, "mean of all atoms": 0.05}, "homo_lumo_gap_eV": {"r²SCAN+rVV10": 3.47, "HSE06-D3(BJ)": 4.75}}, {"state": "the path's start", "is": "a minimum", "energy_eV": -0.26, "lengths_Å": {"Cl81–Cl82": 2.03, "Si37–Si41": 2.35, "Si37–Si49": 3.5, "Si41–Cl82": 5.49, "Si49–H73": 1.51, "Si49–Cl81": 3.34, "H73–Cl81": 2.17}, "stiff_vibrations_per_cm": [2021, 2161, 2170], "bonded_neighbours_Å": {"Si37": "Si29 2.33, Si28 2.33, Si44 2.35, Si41 2.35", "Si41": "Si37 2.35, Si49 2.35, Si50 2.36, Si34 2.38", "Si49": "H73 1.51, Si48 2.35, Si41 2.35, Si52 2.41", "H73": "Si49 1.51", "Cl81": "Cl82 2.03", "Cl82": "Cl81 2.03"}, "loewdin_charges_e": {"Si37": 0.03, "Si41": 0.02, "Si49": 0.17, "H73": -0.05, "Cl81": 0.03, "Cl82": -0.01, "mean of all atoms": 0.04}, "gap_eV": {"r²SCAN+rVV10": 1.28, "HSE06-D3(BJ)": 1.95}, "dipole_e_Å": -0.09}, {"state": "the saddle", "is": "a saddle", "energy_eV": 0.04, "lengths_Å": {"Cl81–Cl82": 2.39, "Si37–Si41": 2.34, "Si37–Si49": 3.43, "Si41–Cl82": 4.54, "Si49–H73": 1.77, "Si49–Cl81": 2.5, "H73–Cl81": 1.51}, "imaginary_wavenumber_per_cm": 171, "stiff_vibrations_per_cm": [1483, 2172, 2189], "bonded_neighbours_Å": {"Si37": "Si28 2.33, Si29 2.33, Si41 2.34, Si44 2.35", "Si41": "Si49 2.34, Si37 2.34, Si50 2.36, Si34 2.37", "Si49": "H73 1.77, Si48 2.34, Si41 2.34, Si52 2.41, Cl81 2.50", "H73": "Cl81 1.51, Si49 1.77", "Cl81": "H73 1.51, Cl82 2.39, Si49 2.50", "Cl82": "Cl81 2.39"}, "loewdin_charges_e": {"Si37": 0.03, "Si41": 0.04, "Si49": 0.26, "H73": 0.1, "Cl81": 0.05, "Cl82": -0.43, "mean of all atoms": 0.04}, "gap_eV": {"r²SCAN+rVV10": 1.52, "HSE06-D3(BJ)": 1.96}, "dipole_e_Å": -0.48}, {"state": "the path's end", "is": "a minimum", "energy_eV": -1.59, "lengths_Å": {"Cl81–Cl82": 3.45, "Si37–Si41": 3.31, "Si37–Si49": 2.49, "Si41–Cl82": 2.11, "Si49–H73": 4.13, "Si49–Cl81": 3.64, "H73–Cl81": 1.28}, "stiff_vibrations_per_cm": [2162, 2167, 2924], "bonded_neighbours_Å": {"Si37": "Si28 2.31, Si44 2.34, Si29 2.41, Si49 2.49", "Si41": "Cl82 2.11, Si49 2.28, Si50 2.36, Si34 2.43", "Si49": "Si41 2.28, Si48 2.37, Si52 2.38, Si37 2.49", "H73": "Cl81 1.28", "Cl81": "H73 1.28", "Cl82": "Si41 2.11"}, "loewdin_charges_e": {"Si37": -0.02, "Si41": 0.35, "Si49": 0.07, "H73": 0.27, "Cl81": -0.17, "Cl82": -0.25, "mean of all atoms": 0.04}, "gap_eV": {"r²SCAN+rVV10": 1.62, "HSE06-D3(BJ)": 2.05}, "dipole_e_Å": -0.04}]}, "structures": {"about": "Positions in Å of the reacting groups and the atoms that hold them, with the vacuum along +z. The minima and saddles are r²SCAN+rVV10's. The slab is periodic in its plane, so two bonded atoms may be printed a cell apart.", "the path's start": "Si28 4.08 4.08 10.92; Si29 6.79 6.80 10.92; Si34 2.71 8.16 12.49; Si37 5.44 5.44 12.23; Si41 4.16 6.73 13.73; Si44 6.73 4.16 13.72; Si48 1.42 3.99 13.71; Si49 3.24 4.91 14.90; Si50 5.95 7.65 14.95; Si52 4.94 3.21 14.93; H73 2.86 5.22 16.33; Cl81 2.50 7.15 17.26; Cl82 2.11 8.80 18.37", "the saddle": "Si28 4.08 4.08 10.91; Si29 6.80 6.80 10.91; Si34 2.70 8.17 12.49; Si37 5.45 5.42 12.21; Si41 4.18 6.74 13.68; Si44 6.74 4.16 13.72; Si48 1.38 3.99 13.70; Si49 3.25 4.89 14.78; Si50 5.94 7.64 14.96; Si52 4.96 3.20 14.93; H73 2.76 4.77 16.48; Cl81 2.68 6.24 16.80; Cl82 2.52 8.51 17.51", "the path's end": "Si28 4.09 4.00 10.84; Si29 6.66 6.78 11.03; Si34 2.74 8.24 12.58; Si37 5.30 5.28 12.34; Si41 3.86 7.30 14.52; Si44 6.81 4.12 13.71; Si48 1.55 4.11 13.58; Si49 3.64 5.06 14.19; Si50 6.11 7.76 15.04; Si52 5.01 3.25 14.90; H73 1.74 3.74 17.60; Cl81 2.15 4.95 17.50; Cl82 2.87 8.07 16.22"}, "run_times": ["search for the step's paths with the learned potential PET-MAD and D3(BJ), 2 runs (82 atoms): 1,612 to 4,059 s each on 16 vCPUs (AMD EPYC, Intel Xeon).", "starts for a second search with the learned potential PET-MAD and D3(BJ), 2 runs (82 atoms): 166 to 313 s each on 8 vCPUs (AMD EPYC, Intel Xeon).", "searches for saddles and their ends with a learned potential, and not DFT, 2 runs (82 atoms): 47 to 74 s each on one shared H100.", "search for the lowest product with the learned potential PET-MAD and D3(BJ) (82 atoms): 76 s on 16 vCPUs (Intel Xeon).", "r²SCAN+rVV10 relaxation, with the learned potential PET-MAD choosing the steps, 8 runs (80 to 82 atoms): 22 to 109 s each on 16 vCPUs (AMD EPYC, Intel Xeon).", "r²SCAN+rVV10 single point, with a search for lower electronic states, 14 runs (80 to 82 atoms): 38 to 135 s each on 16 vCPUs (AMD EPYC, Intel Xeon).", "r²SCAN+rVV10 relaxation of a molecule in the DFT code, with the learned potential PET-MAD choosing the steps, 2 runs (2 atoms): 10 to 28 s each on 8 vCPUs (AMD EPYC).", "r²SCAN+rVV10 single point of a molecule in the DFT code, with a search for lower electronic states, 2 runs (2 atoms): 13 to 25 s each on 8 vCPUs (AMD EPYC).", "first guesses at the step's saddles with the learned potential PET-MAD and D3(BJ) (82 atoms): 290 s on 16 vCPUs (AMD EPYC).", "relaxations with a learned potential, and not DFT (80 atoms): 9 s on one shared H100.", "checks of the proposed structures with the learned potential PET-MAD and D3(BJ) (82 atoms): 21 s on 8 vCPUs (AMD EPYC).", "rev-vdW-DF2 single point of a molecule in the DFT code, with a search for lower electronic states, 2 runs (2 atoms): 9 to 10 s each on 8 vCPUs (AMD EPYC).", "RPBE single point of a molecule in the DFT code, with a search for lower electronic states, 2 runs (2 atoms): 5 s each on 8 vCPUs (AMD EPYC).", "HSE06-D3(BJ) single point of a molecule in the DFT code, with a search for lower electronic states, 2 runs (2 atoms): 9 to 21 s each on 8 vCPUs (AMD EPYC).", "ωB97M-V single point of a molecule in the DFT code, with a search for lower electronic states, 2 runs (2 atoms): 19 to 52 s each on 8 vCPUs (AMD EPYC).", "rev-vdW-DF2 single point, with a search for lower electronic states, 3 runs (80 atoms): 30 to 41 s each on 16 vCPUs (AMD EPYC).", "RPBE single point, with a search for lower electronic states, 3 runs (80 atoms): 33 to 38 s each on 16 vCPUs (AMD EPYC).", "HSE06-D3(BJ) single point, with a search for lower electronic states, 3 runs (80 atoms): 14 to 15 s each on one H200.", "ωB97M-V single point, with a search for lower electronic states, 3 runs (80 atoms): 27 to 29 s each on one H200.", "r²SCAN+rVV10 force constants by finite differences in the DFT code, 10 runs (80 to 82 atoms): 161 to 833 s each on 16 vCPUs (AMD EPYC, Intel Xeon).", "r²SCAN+rVV10 force constants by finite differences in the DFT code, 2 runs (2 atoms): 20 to 23 s each on 8 vCPUs (AMD EPYC).", "r²SCAN+rVV10 search for saddles and their ends in the DFT code, with the learned potential PET-MAD choosing the steps (82 atoms): 836 s on 16 vCPUs (Intel Xeon).", "rev-vdW-DF2 single points on 3 structures in the DFT code, with a search for lower electronic states, 2 runs (82 atoms): 186 to 202 s each on 16 vCPUs (Intel Xeon).", "RPBE single points on 3 structures in the DFT code, with a search for lower electronic states, 2 runs (82 atoms): 108 to 135 s each on 16 vCPUs (AMD EPYC).", "HSE06-D3(BJ) single points on 3 structures in the DFT code, with a search for lower electronic states (82 atoms): 44 s on one H200.", "search for open lines to the bond with the learned potential PET-MAD and D3(BJ) (82 atoms): 392 s on 16 vCPUs (AMD EPYC).", "r²SCAN+rVV10 search for a direct attack in the DFT code, with the learned potential PET-MAD choosing the steps (82 atoms): 471 s on 16 vCPUs (AMD EPYC).", "HSE06-D3(BJ) single points on 3 structures in the DFT code, with a search for lower electronic states (82 atoms): 52 s on one H100.", "ωB97M-V single points on 3 structures in the DFT code, with a search for lower electronic states (82 atoms): 95 s on one H100."]}